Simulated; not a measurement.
{"formula": "ReOF4", "space_group": "C2/c", "property": "surface energy and band edges", "of": {"face": "(0 0 1)", "termination": "O, with F at 0.14 Å and ReF2 at 1.11 Å beneath it as cut"}, "method": {"name": "r²SCAN+rVV10 on a slab, with HSE06 for the band edges that are marked so", "program": "dft", "known_error": "Magnets with a gap are untested, and on ten faces of other crystals ionisation energies were on average 0.8 eV too low in r²SCAN and 0.4 eV off in HSE06, and up to 1.7 and 1.1 too low."}, "notes": ["The slab was started in the crystal's magnetic order, and no other was tried at the face.", "Layers, chains or molecules can stay where the learned potential left them, with forces under the limit, so the outer atoms' moves are unsure.", "The moments are sizes, for each element's outermost atoms, however deep those lie. Each is within a sphere whose radius is about 0.4 of its atom's shortest bond, so a change in that bond at the face changes the value by that alone.", "The cut breaks no bond between nearest neighbours.", "The slab's atoms weren't shaken in DFT, so any distortion that orders the orbitals at the face may have been missed. In our tests with a U on six faces whose ions have a choice of orbitals, shaking lowered two surface energies, by 12 and 23%.", "The slab is bare and stoichiometric. A learned potential (PET-OMat) chose its cut and starting positions, from which r²SCAN+rVV10 relaxed it, with its middle held. A reconstruction may have been missed.", "The remaining notes are on the crystal's structure and ground state.", "Without a U, the gap in r²SCAN+rVV10 of a compound with moments on an open d shell can be several times too narrow.", "With spin–orbit coupling a gap in r²SCAN+rVV10 is usually too narrow, so it needn't be nearer the real one than the gap without.", "The magnetic orders were compared without spin–orbit coupling, which is strong on Re, and can change which is lowest.", "r²SCAN+rVV10 can choose the wrong magnetic order, or give one to a crystal that really has none."], "caution": "The crystal's structure or ground state is in some doubt; see the notes after the results.", "values": {"surface_energy_J_per_m2": 0.13, "ionisation_energy_eV": 6.85, "electron_affinity_eV": 5.28, "ionisation_energy_hse06_eV": 7.97, "electron_affinity_hse06_eV": 4.9, "gap_at_face_eV": 1.57, "tensile_surface_stress_averaged_over_directions_N_per_m": 0.1, "outer_atoms_move_out_from_slab_middle_A": {"O": 0.08}, "moment_within_spheres_of_topmost_atoms_μB": {"Re": 0.34}, "their_moment_within_spheres_in_the_crystal_μB": {"Re": 0.34}}, "structure": {"cell": {"a": 18.203, "b": 5.491, "c": 14.286, "beta": 113.59}, "sites": [["Re", "8f", 0.1102, 0.0867, 0.181], ["Re", "8f", 0.136, 0.4126, 0.8921], ["O", "8f", 0.1309, 0.1284, 0.6152], ["O", "8f", 0.1772, 0.375, 0.4782], ["F", "8f", 0.0015, 0.1453, 0.1084], ["F", "8f", 0.0373, 0.3544, 0.8973], ["F", "8f", 0.0794, 0.3862, 0.2739], ["F", "8f", 0.0794, 0.1123, 0.7715], ["F", "8f", 0.1306, 0.3662, 0.1231], ["F", "8f", 0.1724, 0.1302, 0.9676], ["F", "8f", 0.2096, 0.3591, 0.834], ["F", "8f", 0.2051, 0.1409, 0.2941]], "relaxed_in": "r²SCAN+rVV10", "starting_structure": "a measured one from the Crystallography Open Database", "slab": {"atoms": 96, "thickness_A": 26.2, "surface_cell": {"a": 5.49, "b": 9.51, "gamma": 106.8}}}, "ground_state": {"method": "r²SCAN+rVV10", "program": "dft", "energy_above_hull_meV_per_atom": 0, "magnetic_order": "antiferromagnetic", "kind_of_order_is_decided_in_this_method": false}, "notes_on_the_results": {"notes": ["The values leave out spin–orbit coupling, which takes the crystal's gap from 1.57 to 1.46 eV, and can move both band edges.", "Another cut of this face gives 0.22 J/m².", "The remaining notes are on the crystal's structure and ground state.", "Its volume ends 8% smaller than in the measured structure from which it began. The calculation leaves out thermal and zero-point expansion.", "The magnetic order is undecided, since the lowest states are too close to rank with confidence.", "The ground state's band edges weren't searched for again with spin–orbit coupling, so its gap with that may be too wide."]}, "run_times": {"this_property": ["The learned potential PET-OMat, first guess at the structure, which DFT may not use (48 atoms): 11 s on 4 vCPUs (Intel Xeon).", "The learned potential PET-OMat, screening and relaxations of candidate slabs, 4 runs: from 2.8 min (at most 96 atoms, 1 face) to 12 min (at most 200 atoms, 8 faces) on 16 vCPUs, summing to 26 min.", "r²SCAN+rVV10 relaxation in a fixed cell, 12 runs (spin-polarised, cell with vacuum): from 48 s (48 atoms, 9 k-points, 8 steps) to 10 min (96 atoms, 9 k-points, 21 steps) on 16 vCPUs, summing to 49 min.", "r²SCAN+rVV10 single point, 22 runs (spin-polarised): from 20 s (96 atoms, 3 k-points, cell with vacuum) to 5.7 min (144 atoms, 8 k-points, cell with vacuum) on 16 vCPUs, summing to 41 min.", "r²SCAN+rVV10 single point with band energies, 7 runs (spin-polarised): from 34 s (48 atoms, 16 k-points, bands at 1 k-point) to 15 min (144 atoms, 8 k-points, bands at 18 k-points, cell with vacuum) on 16 vCPUs (Intel Xeon), summing to 57 min.", "HSE06 single point with band energies (48 atoms, 16 k-points, bands at 1 k-point, spin-polarised): 2.3 min on 32 vCPUs (Intel Xeon).", "HSE06 single point, 6 runs (spin-polarised, cell with vacuum): from 2.8 min (48 atoms, 9 k-points) to 7.0 min (96 atoms, 3 k-points) on 16 vCPUs, summing to 27 min.", "Together these used 55 vCPU-hours.", "These runs were for 6 cuts of its faces together."]}}